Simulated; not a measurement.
{"material": "amorphous Si₆₇Mg₃₃ oxynitride with 39% N", "family": "silicate glasses and oxynitrides", "design": {"base": "Si", "second": "Mg", "second_percent": 33, "third": null, "third_percent": 0, "fourth": null, "fourth_percent": 0, "nitrogen": 39}, "nominal_atomic_percent": {"Mg": 13.76, "N": 22.73, "O": 35.56, "Si": 27.95}, "method": "One cell of this glass, which learned potentials quenched from the melt and DFT then relaxed. One cell's values scatter about the glass's. Springs kept the hot anions from pairing. So fast a quench leaves more disorder than a real glass has, and the composition may really crystallise or unmix. VASP then calculated the cells in r²SCAN+rVV10 at one k-point, without spin. A cell counts as relaxed if no force is over 0.15 eV/Å. A learned potential proposes how the ions follow a strain or a field, and directions in which it slides are pinned. That can leave one cell's modulus a fifth too high. The moduli are Voigt's averages, an upper bound. Neighbours are counted within 1.32 times the cation's usual distance to its three nearest anions, and their means are over the cations. The mean bond length averages each kind of bond's median. The formation energy is from the elements' crystals and molecules, whose runs had their own cutoff and k-meshes, with no correction. The electrons' responses are plain r²SCAN's. The spectrum is of independent electrons on a finer mesh, with the empty bands raised by HSE06's shift. Tauc's line is fitted where α is 30,000 to 200,000 per cm, and no gap is given where it ends well below the cells' lowest transitions. The index is at 633 nm, from ε∞ in a finite field, with that spectrum's dispersion.", "check_against_measurements": {"summary": "Against measurements on dense films and bulk glasses of oxides and oxynitrides, this method's mean error, and its root-mean-square error in a change, were: density 1% low and 5% (45 cases); Young's modulus 18% low and 21% (29 cases); index 1% high and 3% (34 cases); dielectric constant κ 3% low and 37% (76 cases); Tauc gap 13% low and 23% (31 cases, and 1 with no value). Over amorphous materials of all sorts, they were 1% high and 2% for 50 bond lengths, and 1% high and 13% for 53 coordination numbers. No formation energy or thermal conductivity was compared.", "properties": {"density": {"bar": "met", "least_change_taken_as_resolved": "12%"}, "Young's modulus": {"bar": "missed, with an error in a change of 21% (23% among films), against a bar of 11% and 64% for predicting no change", "least_change_taken_as_resolved": "26%"}, "refractive index": {"bar": "missed, with an error in a change of 4.1% among films, against a bar of 3.5% and 19% for predicting no change", "least_change_taken_as_resolved": "7%"}, "dielectric constant κ": {"bar": "missed, with an error in a change of 37% (45% among films), against a bar of 15% and 90% for predicting no change", "least_change_taken_as_resolved": "57%"}, "Tauc gap": {"bar": "missed, with an error in a change of 23%, against a bar of 9% and 39% for predicting no change", "least_change_taken_as_resolved": "26%"}, "mean bond length": {"bar": "missed, with an error in a change of 2.7% among films, against a bar of 2% and 22% for predicting no change", "least_change_taken_as_resolved": "4%"}, "mean coordination number": {"bar": "missed, with an error in a change of 13% (15% among films), against a bar of 10% and 69% for predicting no change", "least_change_taken_as_resolved": "17%"}}}, "atoms_in_the_cell": {"Mg": 14, "N": 22, "O": 35, "Si": 27}, "density_g_per_cm3": 2.853, "youngs_modulus_gpa": 136.904, "mean_coordination": 4.171, "mean_bond_length_angstrom": 1.823, "formation_energy_ev_per_atom": -2.216, "bulk_modulus_gpa": 84.636, "shear_modulus_gpa": 55.633, "failures": [], "structure_from_the_learned_potential": {"cubic_cell_side_angstrom": 10.48, "positions_angstrom": {"Mg": [[4.82, 8.04, 1.279], [4.96, 5.41, 2.744], [5.983, 0.761, 2.01], [7.701, 5.635, 9.974], [9.572, 5.906, 3.197], [8.975, 3.49, 6.873], [3.255, 2.019, 0.645], [0.088, 8.565, 8.154], [4.366, 8.836, 4.308], [5.545, 6.838, 7.028], [0.309, 2.31, 9.407], [1.602, 0.021, 5.293], [8.639, 2.612, 0.598], [2.998, 4.788, 5.52]], "N": [[6.159, 0.657, 5.616], [1.247, 8.727, 6.491], [0.59, 8.406, 1.45], [4.69, 9.743, 2.436], [2.742, 9.827, 8.57], [3.958, 7.83, 7.65], [8.909, 1.179, 9.513], [7.728, 8.044, 3.291], [3.602, 9.979, 5.842], [2.18, 9.433, 3.555], [2.842, 8.052, 10.41], [10.352, 7.617, 4.203], [7.233, 7.245, 8.422], [7.719, 1.226, 3.253], [1.243, 5.848, 0.755], [8.025, 9.103, 0.212], [7.211, 9.956, 7.955], [7.307, 6.163, 5.766], [1.386, 3.312, 5.204], [9.247, 4.401, 4.787], [9.972, 9.958, 3.595], [9.02, 6.491, 1.271]], "O": [[7.123, 3.767, 0.113], [0.469, 4.501, 2.853], [2.703, 3.705, 7.454], [3.838, 4.175, 3.774], [9.516, 0.772, 1.378], [6.62, 2.117, 8.605], [3.084, 5.622, 9.256], [5.278, 1.845, 0.474], [2.375, 0.035, 1.014], [1.7, 1.295, 7.006], [8.502, 1.625, 6.827], [5.374, 8.868, 9.787], [6.894, 3.299, 5.224], [10.301, 2.102, 3.473], [4.281, 1.319, 7.726], [3.979, 6.192, 1.297], [10.363, 3.436, 0.489], [0.319, 9.885, 9.861], [10.305, 7.32, 9.5], [6.481, 7.041, 1.015], [5.486, 2.18, 3.389], [1.688, 6.16, 5.636], [0.177, 3.277, 7.76], [9.725, 7.086, 6.813], [5.077, 7.034, 3.899], [2.232, 1.864, 9.478], [6.13, 8.432, 5.608], [2.468, 3.58, 1.253], [8.458, 9.338, 5.651], [3.906, 2.123, 5.359], [3.104, 1.53, 2.867], [8.377, 4.987, 8.0], [4.55, 5.191, 6.939], [6.942, 5.433, 3.479], [4.779, 3.794, 9.265]], "Si": [[1.409, 2.956, 6.802], [1.053, 4.245, 1.3], [8.255, 6.423, 7.277], [3.817, 4.6, 8.24], [0.707, 8.8, 3.101], [0.121, 3.549, 4.179], [3.862, 8.62, 9.11], [7.606, 4.708, 4.804], [9.328, 0.919, 3.013], [1.601, 9.232, 0.312], [2.883, 8.94, 6.987], [3.141, 10.352, 2.513], [2.794, 6.292, 0.221], [4.532, 0.858, 6.176], [10.474, 6.98, 0.555], [7.849, 7.717, 1.487], [6.644, 7.097, 4.372], [6.983, 9.732, 6.234], [8.981, 8.754, 4.237], [0.617, 7.283, 5.78], [6.733, 1.837, 4.47], [6.985, 8.749, 9.201], [3.949, 2.584, 3.814], [9.268, 10.342, 0.02], [5.951, 2.865, 9.864], [2.776, 0.989, 8.269], [7.842, 1.129, 8.184]]}}, "structure_relaxed_by_dft": {"cubic_cell_side_angstrom": 10.461, "positions_angstrom": {"Mg": [[4.808, 8.004, 1.272], [4.966, 5.387, 2.74], [5.98, 0.745, 1.986], [7.651, 5.639, 9.979], [9.542, 5.906, 3.198], [8.955, 3.476, 6.875], [3.243, 2.015, 0.65], [0.011, 8.581, 8.108], [4.343, 8.818, 4.303], [5.526, 6.83, 7.001], [0.301, 2.323, 9.43], [1.604, 0.024, 5.28], [8.608, 2.619, 0.654], [2.994, 4.769, 5.512]], "N": [[6.148, 0.644, 5.601], [1.225, 8.716, 6.48], [0.592, 8.439, 1.402], [4.7, 9.708, 2.431], [2.708, 9.796, 8.623], [3.947, 7.813, 7.646], [8.858, 1.207, 9.528], [7.707, 8.043, 3.291], [3.586, 9.942, 5.861], [2.189, 9.425, 3.543], [2.874, 8.018, 10.424], [10.345, 7.605, 4.178], [7.216, 7.234, 8.412], [7.706, 1.222, 3.219], [1.248, 5.853, 0.766], [8.001, 9.096, 0.22], [7.212, 9.945, 7.949], [7.278, 6.145, 5.755], [1.385, 3.273, 5.198], [9.232, 4.408, 4.796], [9.966, 9.952, 3.592], [9.016, 6.492, 1.271]], "O": [[7.105, 3.766, 0.121], [0.479, 4.526, 2.873], [2.705, 3.676, 7.437], [3.84, 4.168, 3.78], [9.541, 0.764, 1.375], [6.622, 2.159, 8.542], [3.058, 5.607, 9.223], [5.274, 1.825, 0.444], [2.393, 0.034, 0.98], [1.687, 1.268, 7.011], [8.525, 1.595, 6.807], [5.376, 8.852, 9.776], [6.878, 3.28, 5.212], [10.261, 2.137, 3.435], [4.269, 1.292, 7.731], [4.013, 6.131, 1.272], [10.332, 3.444, 0.527], [0.296, 9.898, 9.796], [10.317, 7.33, 9.466], [6.479, 7.016, 0.998], [5.474, 2.169, 3.366], [1.69, 6.146, 5.645], [0.169, 3.259, 7.765], [9.688, 7.07, 6.789], [5.06, 7.015, 3.9], [2.22, 1.88, 9.471], [6.121, 8.412, 5.615], [2.473, 3.59, 1.262], [8.455, 9.314, 5.648], [3.896, 2.097, 5.342], [3.105, 1.524, 2.833], [8.343, 4.963, 7.988], [4.544, 5.174, 6.911], [6.935, 5.411, 3.462], [4.771, 3.8, 9.251]], "Si": [[1.399, 2.931, 6.803], [1.054, 4.259, 1.32], [8.225, 6.403, 7.27], [3.806, 4.589, 8.218], [0.721, 8.798, 3.064], [0.119, 3.556, 4.181], [3.865, 8.584, 9.113], [7.586, 4.693, 4.8], [9.323, 0.921, 3.0], [1.62, 9.23, 0.222], [2.853, 8.912, 7.001], [3.152, 10.321, 2.482], [2.8, 6.263, 0.226], [4.522, 0.841, 6.173], [0.004, 6.99, 0.548], [7.838, 7.707, 1.487], [6.628, 7.098, 4.372], [6.98, 9.715, 6.231], [8.98, 8.745, 4.227], [0.608, 7.271, 5.766], [6.716, 1.821, 4.448], [6.978, 8.737, 9.193], [3.939, 2.573, 3.799], [9.247, 10.332, 0.021], [5.946, 2.864, 9.828], [2.761, 0.978, 8.276], [7.834, 1.134, 8.169]]}}, "run_times": ["melt and quench on the learned potential PET-MAD-S 1.6 (with VASP's single points, to correct its pressure), 6 runs (96 to 98 atoms): 5,768 to 7,995 s each on 4 vCPUs (AMD EPYC).", "r²SCAN+rVV10 relaxation in VASP, 6 runs (96 to 98 atoms): 215 to 400 s each on 16 vCPUs (AMD EPYC, Intel Xeon).", "r²SCAN response to a field in VASP, 4 runs (96 to 98 atoms): 380 to 757 s each on 16 vCPUs (AMD EPYC, Intel Xeon).", "r²SCAN+rVV10 force constants in VASP, 4 runs (96 to 98 atoms): 376 to 676 s each on 16 vCPUs (AMD EPYC, Intel Xeon).", "r²SCAN+rVV10 elastic constants in VASP, 6 runs (96 to 98 atoms): 515 to 1,168 s each on 16 vCPUs (AMD EPYC, Intel Xeon).", "HSE06 levels in VASP, 4 runs (96 to 98 atoms): 70 to 120 s each on 16 vCPUs (AMD EPYC, Intel Xeon).", "r²SCAN optical spectrum in VASP, 4 runs (96 to 98 atoms): 412 to 611 s each on 16 vCPUs (AMD EPYC, Intel Xeon)."]}